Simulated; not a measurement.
{"formula": "YNiCuAl", "space_group": "R3m", "property": "electric field gradients and quadrupole couplings", "method": {"name": "r²SCAN", "program": "our DFT code", "known_error": "In our tests on 74 crystals, 83 quadrupole couplings of various elements lay typically 10% from the measured ones, and within 25% four times in five, though small ones can be far off."}, "notes": ["The gradients are for atoms at rest. Vzz is the tensor's principal value of largest size. A coupling is the size of eQVzz/h, for the isotope's tabulated quadrupole moment Q (Stone, IAEA, INDC(NDS)-0833, 2021).", "The gradient at Ni is less sure than the known error says. In our repeats of gradients over 0.3 × 10²¹ V/m² that passed our other checks, our DFT code's and VASP's sizes differed by over a quarter at 17 of 48 sites of Ni and 12 of 44 of Ir, against 4% of all others."], "caution": "Some of these results are doubtful; see the notes after them.", "structure": {"cell": {"a": 4.182, "c": 13.626}, "sites": [["Y", "3a", 0, 0, 0], ["Ni", "3a", 0, 0, 0.2002], ["Cu", "3a", 0, 0, 0.7973], ["Al", "3a", 0, 0, 0.5085]], "relaxed_in": "r²SCAN", "starting_structure": "a calculated one from the Alexandria database"}, "values": {"sites": {"Y": {"Vzz_1e21_V_per_m2": -6.04, "asymmetry": 0.0}, "Ni": {"Vzz_1e21_V_per_m2": 5.48, "asymmetry": 0.0, "isotope": "61Ni", "quadrupole_coupling_size_MHz": 21.5, "highest_NQR_line_MHz": 10.7}, "Cu": {"Vzz_1e21_V_per_m2": 7.25, "asymmetry": 0.0, "Vzz_axis": "along c (towards a neighbouring Y)", "isotope": "63Cu", "quadrupole_coupling_size_MHz": 38.6, "highest_NQR_line_MHz": 19.3}, "Al": {"Vzz_1e21_V_per_m2": 3.95, "asymmetry": 0.0, "isotope": "27Al", "quadrupole_coupling_size_MHz": 14.0, "highest_NQR_line_MHz": 4.2}}}, "ground_state": {"method": "r²SCAN", "program": "our DFT code", "energy_above_hull_meV_per_atom": 30, "magnetic_order": "none"}, "notes_on_the_results": {"notes": ["By Löwdin's projections, Cu's d orbitals hold 9.71 electrons, and dxy + dx²−y² − (dxz + dyz)/2 − dz² is −0.02, with z along the axis of Vzz. These counts move charge from anions to cations, so they compare only between sites with like neighbours, and to about 0.03 electron. A positive imbalance makes Vzz more positive, but uneven p orbitals, which aren't counted, often outweigh it.", "At Y, Ni and Al, a coarser mesh of k-points may change the gradient by up to a quarter, or by 0.04 × 10²¹ V/m² where it is small."]}, "run_times": {"this_property": ["Our DFT code, r²SCAN single point with electric field gradients (4 atoms, 15,680 k-points): 28 s on 16 vCPUs (AMD EPYC).", "Our DFT code, r²SCAN single point with electric field gradients (4 atoms, 6,400 k-points): 52 s on 4 vCPUs (AMD EPYC).", "Our DFT code, r²SCAN single point (4 atoms, 3,584 k-points): 41 s on 4 vCPUs (AMD EPYC).", "Together these used 14 vCPU-minutes."]}}